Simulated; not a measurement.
{"formula": "Fe2NiPt9", "space_group": "P4/mmm", "property": "Bader charges", "method": {"name": "r²SCAN, with Bader's analysis of the density", "program": "our DFT code", "known_error": "In our tests on over 100 crystals, our DFT code's and VASP's mean charges of an element differed by 0.01 e in the median, and by about 0.3 e at most, in perchlorates, where our DFT code's match a calculation with all the electrons."}, "notes": ["Sites are numbered by element in the order of the structure's list, and are given only where an element's atoms differ by 0.05 e or more.", "A Bader charge is not an oxidation state: in a salt it's usually smaller, and in an alloy it also counts how the atoms share the space.", "Our own script averages the atoms' charges, and gives any maximum of the density on a bond between two like atoms of a non-metal or metalloid to those atoms.", "Electrons between the atoms, as in an electride, count as an atom's unless the density has a maximum there.", "The values leave out spin–orbit coupling.", "The remaining notes are on the crystal's structure and ground state.", "r²SCAN puts the magnetic metals Cr, Fe and Co too low in energy beside many of their compounds, so one that has been made can seem unstable, most of all where that element is among its competing phases.", "r²SCAN can give a metal moments that are too large, or that the real one lacks, and can choose the wrong order."], "structure": {"cell": {"a": 3.88, "c": 11.592}, "sites": [["Fe", "2g", 0, 0, 0.3285], ["Ni", "1a", 0, 0, 0], ["Pt", "1c", 0.5, 0.5, 0], ["Pt", "2e", 0, 0.5, 0.5], ["Pt", "2h", 0.5, 0.5, 0.3334], ["Pt", "4i", 0, 0.5, 0.167]], "relaxed_in": "r²SCAN", "starting_structure": "a calculated one from the Alexandria database"}, "values": {"mean_charges_e": {"Fe": 1.05, "Ni": 0.51, "Pt": -0.29}, "charges_of_unlike_sites_e": {"Pt1": -0.23, "Pt2": -0.33, "Pt3": -0.33, "Pt4": -0.27}, "mean_basin_volumes_Å3": {"Fe": 9.4, "Ni": 10.1, "Pt": 16.2}}, "ground_state": {"method": "r²SCAN", "program": "our DFT code", "energy_above_hull_meV_per_atom": 13, "magnetic_order": "ferromagnetic"}, "run_times": {"this_property": ["Our DFT code, r²SCAN single point with Bader charges (12 atoms, 486 k-points, spin-polarised): 41 s on 16 vCPUs (AMD EPYC)."]}}